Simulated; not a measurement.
{"formula": "Pd4Te3Se2", "space_group": "C2/m", "property": "electric field gradients and quadrupole couplings", "method": {"name": "r²SCAN", "program": "dft", "known_error": "In our tests on 74 crystals, 83 quadrupole couplings of various elements lay typically 10% from the measured ones, and within 25% four times in five, though small ones can be far off."}, "notes": ["The gradients are for atoms at rest. Vzz is the tensor's principal value of largest size. A site's number counts its element's sites in the structure's order.", "Spin–orbit coupling is left out, which can move the gradients at and beside Te. In our tests it moved some heavy elements' by next to nothing, and Bi's in Bi₂Se₃ by over half."], "caution": "Some of these results are doubtful; see the notes after them.", "values": {"sites": {"Pd1": {"Vzz_1e21_V_per_m2": null}, "Pd2": {"Vzz_1e21_V_per_m2": null}, "Te1": {"Vzz_1e21_V_per_m2": 13.5, "asymmetry": 0.42}, "Te2": {"Vzz_1e21_V_per_m2": -13.9, "asymmetry": 0.12}, "Se": {"Vzz_1e21_V_per_m2": 3.9, "asymmetry": 0.52, "Vzz_axis": "at 83° to its shortest bond (to Pd)"}}}, "structure": {"cell": {"a": 12.531, "b": 3.863, "c": 8.617, "beta": 111.68}, "sites": [["Pd", "4i", 0.0238, 0, 0.6858], ["Pd", "4i", 0.3339, 0, 0.8862], ["Te", "2a", 0, 0, 0], ["Te", "4i", 0.3698, 0, 0.6025], ["Se", "4i", 0.3291, 0, 0.1781]], "relaxed_in": "r²SCAN", "starting_structure": "a calculated one from the Alexandria database"}, "ground_state": {"method": "r²SCAN", "program": "dft", "energy_above_hull_meV_per_atom": 75, "magnetic_order": "none"}, "notes_on_the_results": {"notes": ["In 10²¹ V/m², Vzz comes out as +2.42 (asymmetry 0.15) at Pd1 and −3.7 (asymmetry 0.08) at Pd2. That isn't given as a value, since it's what is left of large parts that cancel, on which our codes have disagreed.", "By Löwdin's projections, Se's p orbital along the axis of Vzz holds 1.47 electrons, and the two across it 1.51 each on average. These counts move charge from anions to cations, so they compare only between sites with like neighbours, and to about 0.03 electron. In our tests an imbalance of under 0.2 electron followed the gradient poorly.", "At Te1 and Te2, a coarser mesh of k-points may change the gradient by up to a quarter, or by 0.04 × 10²¹ V/m² where it is small."]}, "run_times": {"this_property": ["r²SCAN single point with electric field gradients, 2 runs (9 atoms): 19 s (972 k-points) and 31 s (2,100 k-points) on 16 vCPUs (AMD EPYC).", "r²SCAN single point (9 atoms, 480 k-points): 16 s on 16 vCPUs (AMD EPYC).", "Together these used 18 vCPU-minutes."]}}